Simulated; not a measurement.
{"formula": "Tl4S3", "space_group": "P2_1/c", "property": "surface energy and band edges", "of": {"face": "(0 1 0)", "termination": "half a plane of Tl, with S at 0.58 Å beneath it as cut"}, "method": {"name": "r²SCAN+rVV10 on a slab, with HSE06 for the band edges that are marked so", "program": "dft", "known_error": "In our tests on ten faces, ionisation energies were on average 0.4 eV off in HSE06 and 0.8 in r²SCAN, and up to 1.1 and 1.7 too low (MgO), and seven faces' affinities 0.3 and 0.4 eV off on average, and up to 0.9 and 1.2; the surface energy is untested."}, "notes": ["The cut leaves half of one plane on each side, and a face that ends in a whole plane can have very different values.", "The cut breaks 15.1 Tl–S (2.90 to 3.24 Å) bonds per nm², besides 5.0 Tl–Tl (3.49 to 3.79 Å) and 3.3 Tl–S (3.37 to 3.57 Å) contacts, for the two new faces together.", "The slab is bare and stoichiometric. A learned potential (PET-OMat) chose its cut and starting positions, from which r²SCAN+rVV10 relaxed it, with its middle held. A reconstruction may have been missed.", "The remaining notes are on the crystal's structure and ground state.", "Without spin–orbit coupling, a narrow gap in r²SCAN+rVV10 of a compound of Sb, Te, Hg or Tl can be too wide as well as too narrow."], "caution": "Some of these results are doubtful; see the notes after them.", "values": {"surface_energy_J_per_m2": 0.37, "ionisation_energy_eV": 4.62, "electron_affinity_eV": 3.61, "ionisation_energy_hse06_eV": 4.73, "electron_affinity_hse06_eV": 3.38, "gap_at_face_eV": 1.01, "tensile_surface_stress_averaged_over_directions_N_per_m": 0.3, "outer_atoms_move_out_from_slab_middle_A": {"Tl": -0.3}}, "structure": {"cell": {"a": 7.712, "b": 12.999, "c": 7.97, "beta": 103.59}, "sites": [["Tl", "4e", 0.0542, -0.001, 0.2842], ["Tl", "4e", 0.16, 0.2309, 0.034], ["Tl", "4e", 0.3783, 0.6854, 0.5893], ["Tl", "4e", 0.3846, 0.5579, 0.2064], ["S", "4e", 0.0559, 0.7502, 0.2674], ["S", "4e", 0.2674, 0.0448, 0.034], ["S", "4e", 0.409, 0.1421, 0.553]], "relaxed_in": "r²SCAN+rVV10", "starting_structure": "a measured one from the Crystallography Open Database", "slab": {"atoms": 112, "thickness_A": 26.0, "surface_cell": {"a": 7.97, "b": 15.42, "gamma": 76.4}}}, "ground_state": {"method": "r²SCAN+rVV10", "program": "dft", "energy_above_hull_meV_per_atom": 0, "magnetic_order": "none"}, "notes_on_the_results": {"notes": ["Relaxing moves Tl atoms by up to 1.3 Å, so the values are of a face that has rearranged, and may no longer end as it was cut.", "The values leave out spin–orbit coupling, which takes the crystal's gap from 1.01 to 0.95 eV, and can move both band edges.", "Another cut of this face, which the learned potential puts about as low or lower, wasn't calculated to the end or failed a check."]}, "run_times": {"this_property": ["The learned potential PET-OMat, first guess at the structure, which DFT may not use (28 atoms): 10 s on 4 vCPUs (AMD EPYC).", "The learned potential PET-OMat, screening and relaxations of candidate slabs, 3 runs (at most 128 atoms): from 2.2 min (1 face) to 12 min (14 faces) on 16 vCPUs (AMD EPYC), summing to 16 min.", "r²SCAN+rVV10 relaxation in a fixed cell, 8 runs (cell with vacuum): from 54 s (56 atoms, 6 k-points, 10 steps) to 4.2 min (56 atoms, 6 k-points, 8 steps) on 16 vCPUs, summing to 16 min.", "r²SCAN+rVV10 single point, 16 runs: from 6 s (28 atoms, 24 k-points) to 67 s (84 atoms, 12 k-points, cell with vacuum) on 16 vCPUs, summing to 7.5 min.", "r²SCAN+rVV10 single point with band energies, 4 runs: from 17 s (28 atoms, 24 k-points, bands at 1 k-point) to 5.5 min (112 atoms, 6 k-points, bands at 17 k-points, cell with vacuum) on 16 vCPUs (Intel Xeon), summing to 10 min.", "r²SCAN+rVV10 single point with band energies (28 atoms, 12 k-points, bands at 1 k-point): 32 s on 4 vCPUs (Intel Xeon).", "HSE06 single point with band energies (28 atoms, 12 k-points, bands at 4 k-points): 38 s on 32 vCPUs (Intel Xeon).", "HSE06 single point, 3 runs (56 atoms, cell with vacuum): from 50 s (2 k-points) to 8.4 min (6 k-points) on 16 vCPUs, summing to 10 min.", "Together these used 17 vCPU-hours.", "These runs were for 5 cuts of its faces together."]}}